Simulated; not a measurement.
{"formula": "ZnIn2Te4", "space_group": "I-4", "property": "relaxed structure and ground state", "method": {"name": "PBE0", "program": "dft", "in_general": "The crystal is relaxed with density functional theory in a plane-wave PAW code, using PBE0, a hybrid functional with a quarter of exact exchange, with spin. DFT starts from a learned potential's guess (PET-MAD or PET-OMat) where that lies near the starting structure, and from the starting structure too where the guess goes far. A few collinear magnetic orders are tried wherever a moment survives, and the relaxation keeps the starting symmetry unless such an order lowers it. All this is at 0 K, for perfectly ordered crystals, without zero-point energy, spin–orbit coupling, a Hubbard U or long-range dispersion forces. Here r²SCAN relaxes each crystal first and searches its magnetic orders. PBE0 then relaxes it again on a coarser k-mesh, and its energy is corrected to the usual mesh by the change that r²SCAN shows between the two. In HSE06, where we tested it, that leaves an error of about 2 meV per atom in an insulator, and up to 20 in a metal. Where both functionals give a crystal no moments and a gap of over 0.15 eV, and r²SCAN shows that the coarser mesh displaces its structure, that is corrected in the same way.", "caveats": ["PBE0 is meant for wide gaps. In our tests, those that it put under 5 eV were 0.5 eV too wide on average, though ZnO's and AgCl's were a little too narrow.", "Spin–orbit coupling, which is left out, may narrow this gap. In our tests on 257 tellurides, pooled over methods from PBE and r²SCAN to hybrids and G₀W₀, it took 0.2 eV off the gap in the median, and up to 0.6."]}, "structure": {"cell": {"a": 6.208, "c": 12.471}, "sites": [["Zn", "2a", 0, 0, 0], ["In", "2b", 0, 0, 0.5], ["In", "2c", 0, 0.5, 0.25], ["Te", "8g", 0.2195, 0.2624, 0.8689]], "relaxed_in": "PBE0", "starting_structure": "a calculated one from the Materials Project", "before_relaxation": {"space_group": "I-4", "cell": {"a": 6.209, "c": 12.495}, "sites": [["Zn", "2a", 0, 0, 0], ["In", "2b", 0, 0, 0.5], ["In", "2c", 0, 0.5, 0.25], ["Te", "8g", 0.2169, 0.2617, 0.8691]]}}, "values": {"volume_Å3_per_atom": 34.33, "density_g_per_cm3": 5.57, "formation_energy_eV_per_atom": -0.527, "band_gap_eV": 2.32, "least_direct_gap_eV": 2.32, "magnetic_order": "none"}, "notes_on_the_results": {"notes": ["Relaxed ZnIn₂Te₄: space group I-4, 7 atoms in the primitive cell, 34.33 Å³ per atom, 5.57 g/cm³", "Neighbours: Zn has 4 Te at 2.68 Å [ZnTe₄ tetrahedron, angles 105 to 112°]. In1 has 4 Te at 2.81 Å [InTe₄ tetrahedron]. In2 has 4 Te at 2.81 Å [InTe₄ tetrahedron, angles 106 to 116°]. Te has 1 Zn at 2.68 Å and 2 In at 2.81 Å.", "Formation energy: −0.527 eV per atom, from hcp Zn (space group P6_3/mmc), tetragonal In (space group I4/mmm) and trigonal Te (space group P3_121).", "Magnetism: no moments.", "r²SCAN had relaxed the crystal to 34.34 Å³ per atom.", "Band gap (PBE0): 2.32 eV, direct, at Γ. Spin–orbit coupling, which is left out, may narrow this gap. In our tests on 257 tellurides, pooled over methods from PBE and r²SCAN to hybrids and G₀W₀, it took 0.2 eV off the gap in the median, and up to 0.6. On this structure r²SCAN's gap is 1.39 eV, and direct. PBE0 is meant for wide gaps. In our tests, those that it put under 5 eV were 0.5 eV too wide on average, though ZnO's and AgCl's were a little too narrow."]}, "run_times": {"this_calculation": ["r²SCAN single point, 4 runs (7 atoms): from 3 s (3×3×3 k-mesh) to 10 s (6×6×6 k-mesh) on 4 vCPUs, summing to 30 s.", "r²SCAN relaxation (7 atoms, 36 k-points, 5 steps): 8 s on 4 vCPUs (AMD EPYC 9R45).", "PBE0 relaxation (7 atoms, 3×3×3 k-mesh, 4 steps): 19 s on 16 vCPUs (AMD EPYC).", "r²SCAN single point with band energies, 2 runs (7 atoms, 36 k-points): 6 s (bands at 18 k-points) and 11 s (bands at 62 k-points) on 4 vCPUs (AMD EPYC).", "PBE0 single point with band energies (7 atoms, 75 k-points, bands at 3 k-points): 1.9 min on 16 vCPUs (Intel Xeon).", "Together these used 39 vCPU-minutes."]}}